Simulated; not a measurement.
{"formula": "Ti3RhP2", "space_group": "P-4m2", "property": "plasma frequency and Fermi velocity", "method": {"name": "r²SCAN", "program": "The DFT code and BoltzTraP2 26.3.1", "known_error": "In our tests on 28 metals, its plasma frequencies missed the measured ones by 13% in the median and were mostly too high, most of all in the magnets Fe and FeSn, at 1.7 and 2.6 times the measured."}, "notes": ["BoltzTraP2 interpolated the bands from 220 irreducible k-points. The sums over the Fermi surface are at 300 K, without spin–orbit coupling. The plasma frequency is Drude's, unscreened. All electrons are taken to have one mean free path λ, which isn't calculated. Correlations that make electrons heavier are left out."], "values": {"plasma_frequency_eV": 2.33, "rms_fermi_velocity_1e5_m_per_s": 2.0, "resistivity_times_mean_free_path_1e-16_ohm_m2": 19.6, "lowest_plasma_frequency_eV": 1.81, "highest_plasma_frequency_eV": 2.55, "resistivity_times_mean_free_path_along_best_axis_1e-16_ohm_m2": 17.1, "resistivity_times_mean_free_path_along_worst_axis_1e-16_ohm_m2": 27.5}, "structure": {"cell": {"a": 3.61, "c": 6.607}, "sites": [["Ti", "1a", 0, 0, 0], ["Ti", "2g", 0, 0.5, 0.3498], ["Rh", "1b", 0.5, 0.5, 0], ["P", "2g", 0, 0.5, 0.7257]], "relaxed_in": "r²SCAN", "starting_structure": "a calculated one from the Open Quantum Materials Database"}, "ground_state": {"method": "r²SCAN", "program": "dft", "energy_above_hull_meV_per_atom": 73, "magnetic_order": "none"}, "notes_on_the_results": {"notes": ["The plasma frequency is 2.55 eV in the ab plane and 1.81 along c, with a root mean square of 2.33. On their own k-mesh, these sums have 0.75 states per eV and atom at the Fermi level.", "The resistivity times λ is 17.1 × 10⁻¹⁶ Ω m² in the ab plane and 27.5 along c, with a harmonic mean of 19.6."]}, "run_times": {"this_property": ["r²SCAN single point with band energies, 3 runs (6 atoms, 486 k-points): from 15 s (bands at 220 k-points) to 36 s (bands at 320 k-points) on 4 vCPUs (AMD EPYC), summing to 70 s.", "BoltzTraP2, band interpolation and Boltzmann transport, 2 runs (6 atoms, 6 bands): 3 s (90 irreducible k-points) and 3 s (220 irreducible k-points) on 4 vCPUs (AMD EPYC).", "Together these used 5.1 vCPU-minutes."]}}